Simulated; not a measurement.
{"formula": "Sc2W4Zn3C3", "space_group": "C2/c", "property": "electric field gradients and quadrupole couplings", "method": {"name": "r²SCAN", "program": "dft", "known_error": "In our tests on 74 crystals, 83 quadrupole couplings of various elements lay typically 10% from the measured ones, and within 25% four times in five, though small ones can be far off."}, "notes": ["The gradients are for atoms at rest. Vzz is the tensor's principal value of largest size. A coupling is the size of eQVzz/h, for the isotope's tabulated quadrupole moment Q (Stone, IAEA, INDC(NDS)-0833, 2021). A site's number counts its element's sites in the structure's order.", "Spin–orbit coupling is left out, which can move the gradients at and beside W. In our tests it moved some heavy elements' by next to nothing, and Bi's in Bi₂Se₃ by over half.", "We haven't compared a gradient at W1 and W2 with measurement, so the known error doesn't cover it."], "values": {"sites": {"Sc": {"Vzz_1e21_V_per_m2": 3.87, "asymmetry": 0.37, "Vzz_axis": "at 50° to its shortest bond (to C)", "isotope": "45Sc", "quadrupole_coupling_size_MHz": 20.6, "highest_NQR_line_MHz": 4.35}, "W1": {"Vzz_1e21_V_per_m2": -4.45, "asymmetry": 0.78}, "W2": {"Vzz_1e21_V_per_m2": -4.01, "asymmetry": 0.57}, "Zn1": {"Vzz_1e21_V_per_m2": -7.2, "asymmetry": 0.75, "isotope": "67Zn", "quadrupole_coupling_size_MHz": 21.2, "highest_NQR_line_MHz": 5.86}, "Zn2": {"Vzz_1e21_V_per_m2": -7.6, "asymmetry": 0.71, "isotope": "67Zn", "quadrupole_coupling_size_MHz": 22.4, "highest_NQR_line_MHz": 6.22}, "C1": {"Vzz_1e21_V_per_m2": 1.11, "asymmetry": 0.42}, "C2": {"Vzz_1e21_V_per_m2": -0.93, "asymmetry": 0.43}}}, "structure": {"cell": {"a": 9.232, "b": 5.337, "c": 13.885, "beta": 103.58}, "sites": [["Sc", "8f", 0.0419, 0.0803, 0.8909], ["W", "8f", 0.1115, 0.4055, 0.0812], ["W", "8f", 0.2272, 0.4218, 0.4189], ["Zn", "4e", 0, 0.4317, 0.25], ["Zn", "8f", 0.2428, 0.1555, 0.2519], ["C", "4c", 0.25, 0.25, 0], ["C", "8f", 0.0842, 0.2523, 0.5001]], "relaxed_in": "r²SCAN", "starting_structure": "a calculated one from the Open Quantum Materials Database"}, "ground_state": {"method": "r²SCAN", "program": "dft", "energy_above_hull_meV_per_atom": 27, "magnetic_order": "none"}, "notes_on_the_results": {"notes": ["At W1, W2, Zn1, Zn2, C1 and C2, a coarser mesh of k-points may change the gradient by up to a quarter, or by 0.04 × 10²¹ V/m² where it is small."]}, "run_times": {"this_property": ["r²SCAN single point with electric field gradients, 2 runs (24 atoms): 30 s (300 k-points) and 64 s (576 k-points) on 16 vCPUs (AMD EPYC)."]}}